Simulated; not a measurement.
{"formula": "BaCaAs2", "space_group": "P-6m2", "property": "band gap under pressure", "method": {"name": "r²SCAN+rVV10, from cells of slightly less and more volume with the shape and atoms relaxed, at 0 K", "program": "dft", "known_error": "In our tests of r²SCAN on nine mostly stiff crystals without moments, the gap's dE/d ln V was on average 1.0 eV from the measured one and its dE/dP 7 meV per GPa, though a soft crystal's error per GPa can be many times that."}, "caution": "Some of these results are doubtful; see the notes after them.", "values": {"gap_slope_with_pressure_meV_per_GPa": 11.5, "gap_slope_with_log_volume_eV": -0.51, "least_direct_gap_slope_with_log_volume_eV": -1.35, "hydrostatic_bulk_modulus_GPa": 44.1}, "structure": {"cell": {"a": 4.751, "c": 6.362}, "sites": [["Ba", "1a", 0, 0, 0], ["Ca", "1d", "1/3", "2/3", 0.5], ["As", "2i", "2/3", "1/3", 0.3019]], "relaxed_in": "r²SCAN+rVV10", "starting_structure": "a calculated one from the Open Quantum Materials Database"}, "ground_state": {"method": "r²SCAN+rVV10", "program": "dft", "energy_above_hull_meV_per_atom": 2, "band_gap_eV": 0.19, "magnetic_order": "none"}, "notes_on_the_results": {"notes": ["With 1% less and more volume (steps of 0.01 in ln V), and the shape and atoms relaxed, the pressure changes by +0.45 and −0.43 GPa, which is a bulk modulus of 44.1 GPa. Each 1% of volume changes a by 0.32% and c by 0.35%.", "The r²SCAN+rVV10 gap changes by +5 meV when squeezed and by −5 meV when stretched, so dE/d ln V is −0.51 eV and dE/dP is 11.5 meV per GPa.", "The least direct gap changes by +13 meV when squeezed and by −14 meV when stretched, so its dE/d ln V is −1.35 eV and its dE/dP is 30.7 meV per GPa.", "A slope of under 1 eV in the volume is within the method's error, so even its sign is unsure.", "The remaining notes are on the crystal's structure and ground state.", "In r²SCAN+rVV10, a gap as narrow as this crystal's is often half the real one, or less."]}, "run_times": {"this_property": ["r²SCAN+rVV10 relaxation in a fixed cell, 5 runs (4 atoms, 384 k-points): from 11 s (1 step) to 19 s (3 steps) on 4 vCPUs (AMD EPYC), summing to 72 s.", "r²SCAN+rVV10 single point with band energies, 3 runs (4 atoms, 245 k-points, bands at 104 k-points): 12 to 14 s each on 4 vCPUs (AMD EPYC), summing to 40 s.", "Together these used 7.5 vCPU-minutes."]}}